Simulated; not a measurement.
{"formula": "Mn2Rh5CuB2", "space_group": "P4/mbm", "property": "magnetic ground state among collinear orders", "method": {"name": "r²SCAN", "program": "dft", "known_error": "On metals of V to Ni other than oxides and halides in our tests, it told rightly whether a magnet has a net moment or is an antiferromagnet in 82 of 96, made strong magnets' net moments 14% too large on average, and gave moments to 13 of 22 that have no magnetic order. Its competing phases and elements may have used any of our builds. Put on one zero, their energies agreed within 0.13 meV per atom in nine of ten, but about one magnetic run in fifty ended in another state."}, "notes": ["The moments are spins alone, and a site's is that within a sphere whose radius is about 0.4 of its atom's shortest bond.", "Plain r²SCAN's moments in the antiferromagnetic metals that we tested were about right where the measured ones are large, but 1 to 2 μB too high where those are about 2 μB or less. Plain r²SCAN also gives moments, small or large, to many metals that have no magnetic order."], "caution": "Some of these results are doubtful; see the notes after them.", "structure": {"cell": {"a": 9.254, "c": 2.875}, "sites": [["Mn", "4g", 0.1774, 0.6774, 0], ["Rh", "2c", 0, 0.5, 0.5], ["Rh", "8j", 0.0698, 0.2151, 0.5], ["Cu", "2a", 0, 0, 0], ["B", "4g", 0.3713, 0.8713, 0]], "relaxed_in": "r²SCAN", "starting_structure": "a calculated one from the Alexandria database"}, "values": {"magnetic_order": "antiferromagnetic", "kind_of_order_is_decided_in_this_method": true, "net_moment_μB_per_formula_unit": 0.0, "site_moments_μB": {"Mn": [4.06, -4.06]}, "list_of_orders": [{"order": "the ground state's order (spins opposed in all of the Mn–Mn pairs at 2.90 Å, none at 4.63 Å, half at 4.81 Å and all at 6.80 Å)", "energy_meV_per_magnetic_atom": -93}, {"order": "spins opposed in all of the Mn–Mn pairs at 2.90 Å, none at 4.63 Å, none at 4.81 Å and none at 6.80 Å", "energy_meV_per_magnetic_atom": -85}, {"order": "spins opposed in all of the Mn–Mn pairs at 2.90 Å, all at 4.63 Å, half at 4.81 Å and all at 6.80 Å", "energy_meV_per_magnetic_atom": -82}, {"order": "spins opposed in all of the Mn–Mn pairs at 2.90 Å, none at 4.63 Å, all at 4.81 Å and none at 6.80 Å", "energy_meV_per_magnetic_atom": -68}, {"order": "parallel spins", "energy_meV_per_magnetic_atom": 0}]}, "ground_state": {"method": "r²SCAN", "program": "dft", "energy_above_hull_meV_per_atom": 0}, "notes_on_the_results": {"notes": ["By their coarse meshes of k-points, the list's energies can be several meV off.", "Spins are opposed in all of the Mn–Mn pairs at 2.88 Å.", "This is the lowest state found from 11 collinear starts. The list's distances and energies, per Mn, are from rougher runs with fewer k-points, on the structure relaxed from parallel spins. With the two compared states relaxed and with the full k-points, this state lies 104 meV per Mn below parallel spins. The list leaves out further states, from −61 up."]}}